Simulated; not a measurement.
{"formula": "CaLa2Au3", "space_group": "Cmmm", "property": "plasma frequency and Fermi velocity", "method": {"name": "r²SCAN", "program": "The DFT code and BoltzTraP2 26.3.1", "known_error": "In our tests on 28 metals, its plasma frequencies missed the measured ones by 13% in the median and were mostly too high, most of all in the magnets Fe and FeSn, at 1.7 and 2.6 times the measured."}, "notes": ["BoltzTraP2 interpolated the bands from 1519 irreducible k-points. The sums over the Fermi surface are at 300 K, without spin–orbit coupling. The plasma frequency is Drude's, unscreened. All electrons are taken to have one mean free path λ, which isn't calculated. Correlations that make electrons heavier are left out."], "structure": {"cell": {"a": 5.26, "b": 15.951, "c": 3.705}, "sites": [["Ca", "2a", 0, 0, 0], ["La", "4i", 0, 0.3389, 0], ["Au", "2c", 0.5, 0, 0.5], ["Au", "4j", 0, 0.1732, 0.5]], "relaxed_in": "r²SCAN", "starting_structure": "a calculated one from the Alexandria database"}, "values": {"plasma_frequency_eV": 4.62, "rms_fermi_velocity_1e5_m_per_s": 5.38, "resistivity_times_mean_free_path_1e-16_ohm_m2": 13.2, "lowest_plasma_frequency_eV": 3.91, "highest_plasma_frequency_eV": 5.08, "resistivity_times_mean_free_path_along_best_axis_1e-16_ohm_m2": 11.6, "resistivity_times_mean_free_path_along_worst_axis_1e-16_ohm_m2": 18.1}, "ground_state": {"method": "r²SCAN", "program": "dft", "energy_above_hull_meV_per_atom": 47, "magnetic_order": "none"}, "notes_on_the_results": {"notes": ["The plasma frequency is 5.08 eV along c, 4.80 along a and 3.91 along b, with a root mean square of 4.62. On their own k-mesh, these sums have 0.73 states per eV and atom at the Fermi level.", "The resistivity times λ is 11.6 × 10⁻¹⁶ Ω m² along c, 11.7 along a and 18.1 along b, with a harmonic mean of 13.2."]}, "run_times": {"this_property": ["r²SCAN single point with band energies (6 atoms, 288 k-points, bands at 100 k-points): 16 s on 4 vCPUs (AMD EPYC).", "r²SCAN single point with band energies, 6 runs (6 atoms, 288 k-points): from 11 s (bands at 224 k-points) to 28 s (bands at 1,519 k-points) on 16 vCPUs (AMD EPYC), summing to 97 s.", "BoltzTraP2, band interpolation and Boltzmann transport, 4 runs (6 atoms, 6 bands): from 9 s (224 irreducible k-points) to 18 s (1,519 irreducible k-points) on 4 vCPUs (AMD EPYC), summing to 46 s.", "Together these used 30 vCPU-minutes."]}}